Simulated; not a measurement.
{"formula": "Se2O5", "space_group": "P2_1/c", "property": "lattice thermal conductivity", "of": {"temperature_K": 300}, "method": {"name": "the phonons' Boltzmann equation by relaxation times, with three-phonon and isotope scattering, and wave-like tunnelling between branches, on forces from r²SCAN+rVV10", "program": "The DFT code and phono3py 4.13, with our own scripts for the force constants", "known_error": "In our tests near 300 K, some in PBEsol, crystals that were too anharmonic for this method or had imaginary modes came out at 0.3 to 4 times the measured value."}, "notes": ["An element's sites are numbered in the order in which the structure lists them.", "Wavevectors q are in the reciprocal axes of the conventional cell.", "The remaining notes are on the crystal's structure and ground state.", "The gap in r²SCAN+rVV10 is typically 20 to 30% too narrow, by our tests."], "caution": "Some of these results are doubtful; see the notes after them.", "values": {"conductivity_W_per_m_K": null}, "structure": {"cell": {"a": 4.494, "b": 6.956, "c": 13.59, "beta": 92.37}, "sites": [["Se", "4e", 0.0015, 0.2033, 0.1291], ["Se", "4e", 0.1483, 0.2483, 0.8618], ["O", "4e", 0.2082, 0.6098, 0.8777], ["O", "4e", 0.2073, 0.154, 0.0384], ["O", "4e", 0.2062, 0.7567, 0.6408], ["O", "4e", 0.2332, 0.5167, 0.3446], ["O", "4e", 0.2476, 0.2103, 0.2294]], "relaxed_in": "r²SCAN+rVV10", "starting_structure": "a measured one from the Crystallography Open Database"}, "ground_state": {"method": "r²SCAN+rVV10", "program": "dft", "energy_above_hull_meV_per_atom": 81, "magnetic_order": "none"}, "notes_on_the_results": {"notes": ["The conductivity isn't settled, since the fitted force constants give imaginary phonons, among them one of 11i cm⁻¹ at q = (0, 1/6, 0) (in the Brillouin zone of P2_1/c), with 53% of its kinetic energy on Se (30% on Se1 and 24% on Se2) and 47% on O (14% on O1 and 10% on O5), so the crystal may be unstable at 0 K in this method, though the error from the fit or the k-points can be as large in a soft mode.", "With the imaginary modes simply left out, phono3py gives 0.78 W/(m K) at 300 K, as a mean over directions, with principal values from 0.54 to 1.1. That is by relaxation times and tunnelling, and without four-phonon scattering. It may be far off, and counts as no value. In our test in DFT, five real crystals with modes of up to 110i cm⁻¹ came out at 0.3 to 1.9 times their measured conductivities.", "In its harmonic spectrum, by frozen waves, a mode at Γ or on the zone's boundary is too soft, beside the calculation's noise, to be sure of its frequency or that it's real.", "The remaining notes are on the crystal's structure and ground state.", "Learned potentials relaxed some other structures of this formula and put them higher, and DFT didn't calculate them, so one may still be lower."]}, "run_times": {"this_property": ["Drawing of randomly displaced supercells: 2 s on 4 vCPUs (AMD EPYC).", "r²SCAN+rVV10 single point, 74 runs: from 10 s (84 atoms, 3 k-points) to 45 s (140 atoms, 6 k-points) on 16 vCPUs (AMD EPYC), summing to 22 min.", "r²SCAN DFPT permittivity and Born charges with their ground state (28 atoms, 24 k-points, further k-points of its own for the field's response): 5 s on one H100 GPU.", "phono3py, harmonic phonons, after a fit of force constants to given forces (28 atoms, 189 q-points): 3.3 min on 16 vCPUs (AMD EPYC).", "phono3py, phonon Boltzmann transport by relaxation times with three-phonon scattering, after a fit of force constants to given forces (28 atoms, 189 q-points): 5.7 min on 16 vCPUs (AMD EPYC).", "Together these used 8.3 vCPU-hours and 5 s of an H100."]}}